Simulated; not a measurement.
{"material": "amorphous SiO₂/largely crystalline HfO₂ with an oxide layer of 50% Be and 50% Mg, at 10.9×10¹⁴ cations/cm²", "family": "thinner and thicker dipole layers between amorphous silica and largely crystalline hafnia", "design": {"dopant": "Be", "codopant": "Mg", "share": 50, "cations": 12}, "added_cations_1e14_per_cm2": {"Be": 5.44, "Mg": 5.44}, "method": "Learned potentials made this structure. NEP89 quenched the two films, and PET-MAD relaxed them, and then, with every mass set to 25 u, melted the middle of the stack at 5000 K, held it at 3200 K for 4.5 ps, cooled it to 1400 K in 9 ps and then to 100 K, and relaxed it. r²SCAN at 500 eV (PAW, Γ point, dipole correction) then relaxed it for up to 12 steps, towards 0.12 eV/Å. Atoms tagged 0 stayed where the potentials put them, and those tagged 2 moved as one body. The undoped stacks' and crystalline oxides' values were calculated beforehand in the DFT code, with the same PAW files. A threshold shift is the vacuum step of a blank, which is the same stack with a layer of HfO₂, less this stack's. The blank's layer has as many cations as this one. What HSE06 adds to the blank is taken from a blank with eight. No cell was tested for whether bonds still join the silica to the hafnia.", "check_against_measurements": "At this dose the method failed its check. With La, Al and Y, mean shifts from the blank were 0.37 V off, where predicting no shift gives 0.29, though the three came out in the measured order. From the stack with no layer, which wasn't the check's zero, they were 0.20 V off. The measured values were interpolated or scaled from other doses, and the other elements and quantities are unchecked at this one. No measured shift was compared for Be. Measured with Mg alone, in other stacks: −0.2 V (Ritzenthaler et al., ICICDT 2015) and −0.5 V (Sato et al., VLSI Symposium 2008), both at unknown doses.", "limits": "There is no silicon channel, gate metal or fixed charge, and the layer was put at the interface by hand. The potentials have no explicit long-range electrostatics. PET-MAD's energies favour large dipoles more than r²SCAN's do, so it probably exaggerates differences between layers. The slab's free faces can set its gap. The melt's height is fixed by an assumed volume for each oxide, which the added thickness mostly repeats.", "note": "This is one small glass. Its step scatters from glass to glass by 0.6 to 1.2 V, depending on the layer, so only the mean of many is a prediction. A state's shares are as the DFT code divides it among the atoms, and another division would give other shares.", "zero_of_the_shifts": "The blank only adds HfO₂ to HfO₂, which should shift nothing, yet its vacuum step lies 0.41 ± 0.05 V from that of the stack with no layer, for an unknown cause. So the zero of these shifts is unsure by about that much, and those from the blank were mostly more negative than the measured ones. This layer's mean shift is negative from the blank and positive from the stack with no layer, so the calculation doesn't show which way it moves a threshold.", "threshold_shift_of_all_cells_V": {"mean": -0.399, "standard_error": 0.084, "cells": 128, "mean_from_the_stack_with_no_layer": 0.011}, "r2SCAN": {"vacuum_step_hafnia_less_silica_eV": 1.089, "slab_gap_eV": 2.671, "highest_filled_state_shares": {"O": 0.95, "Si": 0.0, "Hf": 0.03, "Be": 0.02, "Mg": 0.0}, "lowest_empty_state_shares": {"O": 0.63, "Si": 0.36, "Hf": 0.0, "Be": 0.0, "Mg": 0.0}, "threshold_shift_V": -3.368, "largest_force_left_eV_per_angstrom": 0.747, "dopants": {"Be": {"effective_coordination_number": 3.04, "oxygen_bond_angstrom": 1.57, "share_of_its_oxygens_on_Si": 0.59, "share_of_its_oxygens_on_Hf": 0.41}, "Mg": {"effective_coordination_number": 4.41, "oxygen_bond_angstrom": 2.024, "share_of_its_oxygens_on_Si": 0.44, "share_of_its_oxygens_on_Hf": 0.68}}, "Si_O_Si_bridges": 38, "oxygens_on_one_Si": 19, "O_O_bonds": 0}, "structure_from_the_learned_potentials": {"cell_angstrom": [10.5, 10.5, 29.0], "elements": "O O O Si O O Si O O Si Si Si O O Si Si O Si O Si O Si Si Si O O Si O Si O O O Si Si O O Si O O Si O O Si O O O O O O O O O O Si O Si Si O O Si O O O O O O O O Si O O O O Hf Hf O O O O O O O O Hf Hf O O Hf O O O Hf O O O O Hf Hf O O O O Hf O Hf O O O Hf O Hf Hf O O O O O Hf Hf Hf O O O Hf Hf O O Hf O Hf O O O Hf O Hf O O O O Hf O Hf O O Be O Mg Mg O Be O O Mg O O Mg Be Be O O Mg Be O Mg Be O O", "tags": "011011110011110001000010000011011101011110111101000011001110011110001010212112212221211212111111112222111222212212111221122122111222221121122211111111111111111111111111", "positions_angstrom": [[9.99, 1.163, 5.575], [7.134, 1.112, 11.156], [4.172, 2.513, 12.784], [6.334, 0.602, 7.365], [9.893, 8.202, 9.553], [6.773, 8.981, 15.543], [7.837, 8.527, 14.399], [0.834, 9.774, 12.062], [8.33, 4.993, 8.068], [7.31, 4.896, 9.332], [10.416, 0.949, 8.901], [4.452, 8.563, 10.14], [7.721, 8.949, 10.662], [9.361, 2.591, 11.851], [10.016, 8.405, 7.956], [2.273, 7.023, 7.185], [2.165, 5.665, 6.287], [6.553, 3.882, 15.819], [5.89, 4.426, 8.651], [10.462, 2.546, 6.364], [2.137, 4.033, 8.356], [7.879, 7.685, 6.142], [2.107, 4.767, 12.394], [8.198, 4.75, 6.451], [9.816, 9.944, 7.455], [5.176, 10.099, 6.813], [4.969, 8.501, 7.035], [7.59, 0.715, 6.346], [8.279, 2.192, 10.773], [5.32, 3.927, 14.758], [8.616, 7.689, 7.579], [3.338, 4.862, 13.455], [10.108, 3.188, 13.16], [8.576, 7.593, 10.43], [2.608, 6.528, 8.71], [7.722, 3.607, 10.233], [9.007, 10.452, 6.13], [1.151, 3.479, 12.695], [2.736, 4.789, 10.884], [6.8, 10.241, 10.327], [3.004, 0.633, 11.533], [3.49, 7.952, 6.59], [5.6, 7.008, 12.576], [7.532, 6.387, 9.959], [9.133, 1.198, 9.756], [2.01, 1.134, 13.895], [8.546, 9.016, 5.378], [9.469, 4.573, 13.676], [6.987, 0.029, 8.73], [0.841, 7.789, 7.234], [8.214, 6.169, 5.608], [1.482, 3.083, 6.003], [4.94, 7.397, 11.137], [3.406, 1.155, 13.042], [6.249, 7.796, 6.297], [5.566, 3.624, 7.252], [1.956, 5.225, 9.51], [8.649, 7.101, 14.69], [1.157, 0.231, 9.547], [2.477, 4.132, 6.772], [10.492, 2.224, 7.947], [5.524, 3.83, 17.177], [5.258, 9.9, 10.608], [2.85, 8.883, 10.282], [7.29, 5.336, 16.038], [5.664, 2.043, 7.565], [4.088, 3.887, 6.624], [4.992, 8.235, 8.624], [1.945, 10.089, 10.944], [6.736, 4.058, 6.204], [0.487, 5.606, 10.058], [9.41, 3.754, 6.021], [3.568, 0.392, 21.608], [8.591, 0.311, 19.417], [2.155, 5.649, 22.093], [2.585, 4.126, 17.873], [3.388, 5.997, 15.871], [8.776, 2.15, 23.573], [8.778, 9.146, 23.574], [2.446, 9.105, 20.012], [1.04, 0.399, 21.808], [6.291, 3.9, 21.808], [0.718, 9.15, 23.62], [6.63, 5.589, 18.162], [10.072, 0.398, 23.2], [0.2, 4.192, 18.65], [6.725, 8.153, 13.145], [2.156, 9.149, 22.093], [2.592, 7.437, 17.874], [8.777, 5.65, 23.575], [1.117, 6.066, 12.676], [9.037, 3.56, 19.561], [7.584, 2.094, 20.037], [7.605, 9.073, 20.037], [7.825, 5.749, 19.916], [7.176, 0.326, 17.968], [3.85, 7.372, 19.489], [5.749, 9.399, 17.443], [8.819, 7.393, 21.616], [3.526, 9.147, 23.566], [8.82, 0.394, 21.617], [0.717, 2.15, 23.621], [2.888, 0.277, 15.918], [4.843, 9.253, 19.285], [1.204, 5.775, 17.905], [6.292, 0.401, 21.808], [3.566, 3.896, 21.61], [1.038, 3.899, 21.805], [4.819, 7.399, 23.195], [0.244, 7.028, 19.054], [7.408, 9.15, 22.101], [2.154, 2.15, 22.093], [8.097, 7.032, 17.656], [5.965, 2.149, 23.621], [5.228, 7.256, 17.719], [10.043, 1.789, 19.304], [9.829, 9.385, 18.802], [4.819, 0.398, 23.193], [10.072, 3.898, 23.199], [1.144, 2.333, 17.921], [2.303, 2.198, 19.883], [1.041, 7.398, 21.807], [6.293, 7.4, 21.81], [3.718, 3.892, 19.554], [4.819, 3.899, 23.194], [5.966, 5.648, 23.622], [9.891, 1.953, 14.202], [0.268, 0.021, 13.915], [4.204, 0.144, 14.072], [7.406, 2.15, 22.1], [3.524, 2.147, 23.564], [3.526, 5.65, 23.565], [0.719, 5.648, 23.62], [10.072, 7.398, 23.199], [1.995, 0.279, 17.948], [8.9, 7.591, 19.439], [3.568, 7.395, 21.608], [5.024, 5.479, 19.491], [10.365, 5.984, 16.355], [8.817, 3.897, 21.617], [7.407, 5.65, 22.102], [5.966, 9.151, 23.621], [3.579, 0.448, 19.345], [1.171, 9.739, 15.435], [4.052, 8.854, 16.135], [9.103, 2.318, 15.654], [7.608, 2.7, 15.616], [8.089, 5.828, 13.147], [1.185, 8.941, 18.518], [4.783, 2.182, 19.424], [3.722, 6.084, 14.415], [10.169, 2.184, 16.694], [2.48, 5.705, 19.964], [6.38, 2.193, 18.275], [2.61, 2.209, 16.296], [8.935, 9.616, 13.982], [3.708, 3.931, 16.23], [0.167, 6.254, 11.417], [3.775, 7.337, 16.715], [7.716, 3.834, 18.186], [6.301, 5.592, 12.569], [5.053, 8.964, 14.461], [4.548, 3.766, 13.47], [4.538, 0.501, 17.367], [0.015, 6.134, 14.442], [8.666, 6.338, 16.29], [4.443, 7.241, 13.701], [9.27, 6.909, 11.736]]}, "structure_after_r2SCAN": {"cell_angstrom": [10.5, 10.5, 29.0], "elements": "O O O Si O O Si O O Si Si Si O O Si Si O Si O Si O Si Si Si O O Si O Si O O O Si Si O O Si O O Si O O Si O O O O O O O O O O Si O Si Si O O Si O O O O O O O O Si O O O O Hf Hf O O O O O O O O Hf Hf O O Hf O O O Hf O O O O Hf Hf O O O O Hf O Hf O O O Hf O Hf Hf O O O O O Hf Hf Hf O O O Hf Hf O O Hf O Hf O O O Hf O Hf O O O O Hf O Hf O O Be O Mg Mg O Be O O Mg O O Mg Be Be O O Mg Be O Mg Be O O", "tags": "011011110011110001000010000011011101011110111101000011001110011110001010212112212221211212111111112222111222212212111221122122111222221121122211111111111111111111111111", "positions_angstrom": [[9.99, 1.163, 5.575], [7.16, 1.089, 11.157], [4.169, 2.498, 12.594], [6.334, 0.602, 7.365], [9.922, 8.204, 9.537], [6.825, 8.978, 15.403], [7.89, 8.49, 14.281], [0.853, 9.717, 11.964], [8.33, 4.993, 8.068], [7.31, 4.896, 9.332], [10.422, 0.928, 8.884], [4.489, 8.521, 10.147], [7.768, 8.945, 10.636], [9.398, 2.626, 11.777], [10.016, 8.405, 7.956], [2.273, 7.023, 7.185], [2.165, 5.665, 6.287], [6.542, 3.716, 15.729], [5.89, 4.426, 8.651], [10.462, 2.546, 6.364], [2.137, 4.033, 8.356], [7.879, 7.685, 6.142], [2.159, 4.738, 12.336], [8.198, 4.75, 6.451], [9.816, 9.944, 7.455], [5.176, 10.099, 6.813], [4.969, 8.501, 7.035], [7.59, 0.715, 6.346], [8.287, 2.181, 10.754], [5.32, 3.706, 14.656], [8.616, 7.689, 7.579], [3.398, 4.825, 13.381], [10.153, 3.17, 13.103], [8.632, 7.583, 10.465], [2.608, 6.528, 8.71], [7.706, 3.559, 10.168], [9.007, 10.452, 6.13], [1.188, 3.465, 12.621], [2.79, 4.772, 10.83], [6.827, 10.218, 10.334], [2.999, 0.634, 11.37], [3.49, 7.952, 6.59], [5.662, 6.939, 12.5], [7.58, 6.372, 9.978], [9.15, 1.181, 9.743], [2.03, 1.11, 13.729], [8.546, 9.016, 5.378], [9.515, 4.535, 13.654], [6.987, 0.029, 8.73], [0.841, 7.789, 7.234], [8.214, 6.169, 5.608], [1.482, 3.083, 6.003], [5.016, 7.304, 11.049], [3.427, 1.133, 12.885], [6.249, 7.796, 6.297], [5.566, 3.624, 7.252], [1.968, 5.219, 9.5], [8.684, 7.083, 14.667], [1.172, 0.174, 9.459], [2.477, 4.132, 6.772], [10.492, 2.224, 7.947], [5.545, 3.746, 17.081], [5.294, 9.849, 10.636], [2.888, 8.824, 10.262], [7.248, 5.205, 15.753], [5.664, 2.043, 7.565], [4.088, 3.887, 6.624], [4.992, 8.235, 8.624], [1.96, 10.039, 10.86], [6.736, 4.058, 6.204], [0.498, 5.571, 10.03], [9.41, 3.754, 6.021], [3.634, 0.335, 21.423], [8.676, 0.258, 19.246], [2.222, 5.591, 21.908], [2.652, 4.072, 17.706], [3.481, 5.966, 15.745], [8.843, 2.093, 23.387], [8.844, 9.089, 23.388], [2.509, 9.051, 19.825], [1.107, 0.342, 21.622], [6.358, 3.843, 21.623], [0.785, 9.092, 23.434], [6.687, 5.54, 18.002], [10.138, 0.341, 23.014], [0.253, 4.15, 18.454], [6.779, 8.081, 13.049], [2.223, 9.091, 21.908], [2.678, 7.406, 17.713], [8.844, 5.593, 23.39], [1.2, 6.052, 12.601], [9.092, 3.522, 19.374], [7.655, 2.052, 19.836], [7.671, 9.018, 19.84], [7.882, 5.688, 19.725], [7.248, 0.278, 17.804], [3.928, 7.343, 19.331], [5.821, 9.374, 17.303], [8.886, 7.336, 21.43], [3.593, 9.089, 23.381], [8.886, 0.337, 21.431], [0.784, 2.092, 23.435], [2.948, 0.236, 15.789], [4.91, 9.222, 19.131], [1.319, 5.732, 17.804], [6.359, 0.344, 21.622], [3.633, 3.839, 21.424], [1.105, 3.841, 21.62], [4.886, 7.341, 23.009], [0.314, 6.984, 18.908], [7.474, 9.093, 21.915], [2.221, 2.093, 21.907], [8.169, 6.962, 17.488], [6.032, 2.092, 23.436], [5.31, 7.226, 17.558], [10.117, 1.749, 19.152], [9.898, 9.328, 18.623], [4.886, 0.341, 23.008], [10.138, 3.841, 23.014], [1.194, 2.297, 17.768], [2.364, 2.153, 19.691], [1.108, 7.341, 21.621], [6.359, 7.343, 21.624], [3.797, 3.832, 19.382], [4.886, 3.841, 23.008], [6.033, 5.591, 23.436], [9.919, 1.9, 14.092], [0.315, -0.018, 13.812], [4.246, 0.115, 13.882], [7.473, 2.093, 21.914], [3.591, 2.09, 23.378], [3.593, 5.593, 23.379], [0.786, 5.59, 23.434], [10.138, 7.341, 23.013], [2.054, 0.231, 17.775], [8.973, 7.537, 19.287], [3.635, 7.337, 21.423], [5.098, 5.428, 19.319], [10.482, 6.031, 16.205], [8.883, 3.84, 21.431], [7.473, 5.592, 21.916], [6.033, 9.094, 23.435], [3.632, 0.403, 19.191], [1.242, 9.67, 15.282], [4.108, 8.825, 15.988], [9.125, 2.223, 15.54], [7.619, 2.562, 15.486], [7.824, 5.486, 13.722], [1.252, 8.887, 18.325], [4.848, 2.116, 19.294], [3.767, 6.076, 14.296], [10.202, 2.106, 16.558], [2.539, 5.65, 19.76], [6.448, 2.115, 18.161], [2.649, 2.166, 16.12], [8.993, 9.557, 13.839], [3.74, 3.879, 16.068], [0.2, 6.244, 11.386], [3.856, 7.31, 16.571], [7.795, 3.804, 17.962], [6.29, 5.488, 12.575], [5.103, 8.954, 14.322], [4.577, 3.705, 13.345], [4.603, 0.475, 17.209], [0.031, 6.185, 14.258], [8.921, 6.446, 16.22], [4.468, 7.231, 13.57], [9.392, 6.967, 11.729]]}, "run_times": ["melt and quench of 2 cells with the learned potential PET-MAD, 64 runs (168 atoms): 2,767 to 6,503 s each on 4 vCPUs (AMD EPYC, Intel Xeon).", "r²SCAN relaxation, 128 runs (168 atoms): 121 to 727 s each on 16 vCPUs (AMD EPYC, Intel Xeon).", "HSE06 single point, 4 runs (168 atoms): 395 to 955 s each on 16 vCPUs (AMD EPYC, Intel Xeon)."]}